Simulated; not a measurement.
{"title": "HCl breaking the Si–O back bond of (*O)₃Si(OH), on amorphous SiO₂ with 2.1 OSiMe₃ and 2.1 OH per nm², at site 2", "sort": "cleavage of a back bond", "process": "chemical etching, by neutral molecules or atoms in a vacuum, with no ions, light or solvent", "equation": "(*O)₃Si(OH) + HCl(g) → (*O)₂SiCl(OH) + *OH", "notation": "A star marks an atom that is bound to the rest of the solid, a dot a dangling bond, and (g) one molecule or atom in the gas.", "surface": "amorphous SiO₂ with 2.1 OSiMe₃ and 2.1 OH per nm². The values are those of this slab's site 2 alone, and a glass's other sites can differ widely, even with the same formula.", "molecules": ["HCl, hydrogen chloride"], "series": [{"series": "A molecule breaks one of a surface atom's bonds (the proton's relay: none; the surface: amorphous SiO₂ with 2.1 OSiMe₃ and 2.1 OH per nm²; the site: 2; the bond: to *O (a back bond); the atom's end groups: (OH); the atom's bonds to the solid: 3)", "what_changes": "the etchant", "here": "HCl"}, {"series": "A molecule breaks one of a surface atom's bonds (the etchant: HCl; the proton's relay: none; the atom's end groups: (OH); the atom's bonds to the solid: 3; the kind of bond: one to the solid)", "what_changes": "the surface and its site, and where an atom has unlike bonds the one that breaks", "here": "amorphous SiO₂ with 2.1 OSiMe₃ and 2.1 OH per nm²; site 2; (*O)₃Si(OH); bond to *O (a back bond)"}], "method": {"slab": "The slab was cut from a glass that the learned potential PET-MAD-S 1.6 quenched from the melt, and that r²SCAN+rVV10 relaxed to zero stress. Its lower part is held, and the cut bonds there are capped with H or OH. That potential chose which silanols to condense, and annealed the top, and r²SCAN+rVV10 then chose among several forms. SiMe₃ took the place of H in half of the silanols. For this record DFT relaxed all but the 34 held atoms of the slab's 137 (Si₃₂C₉H₃₆O₆₀), in a periodic cell of 12.05 by 12.04 Å at 91° (1.45 nm²) that is 27.5 Å high. The cell's sides and the held atoms' places were set beforehand, with our DFT code, another plane-wave PAW code.", "dft": "Plane-wave PAW DFT in VASP 6.6.1, with a cutoff of 500 eV, the Γ point alone, Gaussian smearing of 0.01 eV and a dipole correction. Each gas is one molecule in a box, at the same cutoff. The PAW datasets are VASP's C_GW_new, Cl_h, H_GW, O_GW_new and Si, whose projectors are applied in real space on slabs. Structures were converged on r²SCAN+rVV10's own forces, to 0.03 eV/Å unless a doubt says otherwise, by our optimiser, in which a learned potential only chooses the next point. A few later relaxations took BFGS steps instead. Each energy is then a single point from a fresh start, with its total moment held at a whole number. Where a closed shell on a slab had orbitals that polarise easily, or a narrow gap, a start with opposed moments was tried too, and a triplet if that won, if the gap was narrow or, in r²SCAN+rVV10, if one atom had filled and empty levels close together. A molecule with a small gap was tried at other total moments. Other methods began from r²SCAN+rVV10's moments, and on a slab kept an open shell's total. The lowest state is given, and that search can miss a lower one. The values in HSE06-D3(BJ), rev-vdW-DF2 and RPBE are such single points on r²SCAN+rVV10's structures, and not those methods' own minima or saddles. RPBE has no dispersion term, so can put a state that dispersion binds, as it does a large adsorbed molecule, far too high. Short launches in RPBE start each run, seed its spins, and print the charges of r²SCAN+rVV10's orbitals, which they then hold still. Their energies and forces, of which VASP can warn, aren't used. HSE06's exact exchange is on VASP's coarser grid (PRECFOCK = Fast), which by an estimate puts about 1% of such cases off by 0.02 to 0.05 eV, or over 10% of a small value.", "search": "Paths were searched with the potential PET-MAD (PET-MAD-S 1.6, learned from r²SCAN without spin), with D3(BJ) added. From 3 choices of reacting atoms it relaxed 112 poses with the bonds half made, tried to climb from 18 of them to saddles, and drove the bonds from 10 other starts, and found 15 paths, repeats included. 5 of the lowest paths were then tried in DFT. The record gives one that runs downhill from the gas if there is one, and otherwise the lowest, preferring those without side reactions. Each saddle has a negative curvature in DFT, and was followed down on both sides. A lower path, or another reaction altogether, may exist. Any barrier between the gas and the path's start wasn't searched for in DFT. Beside those counts, a second search from 37 new starts, with another learned potential, offered DFT two further paths. The path that is given came from it. The lowest product was also sought by a second search, from new starts.", "clusters": "A value “on a cluster” is the slab's in HSE06-D3(BJ), plus the named method's less HSE06-D3(BJ)'s on H7ClO7Si2, which is cut from each structure around the reacting atoms, with H on its 5 cut bonds. A gas is its own cluster. Those runs are PySCF's, all-electron and scalar-relativistic (X2C), with density fitting and no counterpoise correction. The functionals are in x2c-TZVPPall with added diffuse functions, and the VV10 and rVV10 terms are evaluated on densities that were converged without them. CCSD(T) is on restricted Hartree–Fock orbitals in x2c-TZVPPall, with a frozen core, and without the empty natural orbitals that MP2 and HSE06 hardly fill. MP2 adds those orbitals and the step to x2c-QZVPPall with diffuse functions, without extrapolating. Whatever the cluster leaves out, such as most of a molecule's binding by dispersion, stays the hybrid's. As a test of the cut, the change from r²SCAN+rVV10 to HSE06-D3(BJ) in the barrier differs by 0.02 eV between cluster and slab, or 1% of that value. In six steps of deposition, ωB97M-V's values on a cluster lay a mean 0.07 eV (6%) from its values on the whole slab in our DFT code, mostly binding more, and 0.19 eV (25%) for one adsorption.", "zero_point_terms": "They are harmonic, from the vibrations of 9 atoms at and around the reacting bonds, with all the others held. DFT's are from central differences of 0.03 Å, which soften the turning of an X–H, so that a free H₂'s or HF's reads up to about 200i cm⁻¹. "}, "known_errors": ["Where 17 saddles from the same search were set against experiments, mostly for small molecules on silicon and metals, r²SCAN+rVV10's energy from the gas was off by 0.38 eV on average (70% of their mean size), and too low in 16. Against seven measured activation energies of eliminations from silanes, halodisilanes and germanes in the gas, r²SCAN+rVV10 with zero-point terms was off by 0.18 eV on average (8%), and missed our mark on the changes between like reactions (0.28 eV off, or about 100% of their mean size). On those molecules ωB97M-V (7%) and CCSD(T) (5%) met our marks. The highest step of one atom's removal didn't predict the measured activation energies of eight whole etches of Si and SiO₂, and missed our mark. Three of those, all by halogens or their atoms, had a stage for which no path to a stable product was found, and the other five were off by 0.8 eV on average (about 80%). These checks, and any counts of repeated searches, are from calculations in our DFT code, another code. The quickest 26 of 28 steps that were searched afresh in both codes had the same sort of outcome, though in one a search found only a part of the path. Their r²SCAN+rVV10 barriers and other energies differed by a mean 0.018 eV (under 2%), and by at most 0.05 eV but for two reaction energies (0.13 and 0.28 eV), whose searches probably found different products. The other 2 weren't compared.", "In a random 44 steps with a whole barrier, a harder search from another seed moved that by a mean 0.04 eV (3%), and lowered no highest saddle by over 0.05 eV, but in two it found only a barrier 0.3 or 0.5 eV (5 or 48%) higher. Of eight with a partial or stray path, it lowered one by 1.05 eV (75% of those barriers' mean). Of 11 with no barrier, it gave a saddle in one. ", "Energies are electronic ones, extrapolated to no smearing, with no zero-point, thermal or entropy terms and no spin–orbit coupling. They hold for this slab and coverage, and the slab's size wasn't varied for this case."], "doubts": ["This is one patch of 1.5 nm² of one glass, whose sites differ from each other and from other patches'. It has strained small rings, and hollows about 5 Å deep."], "reacting_bonds": {"mechanism_searched": "The reacting Si atom gains Cl, and the O atom from which it parts gains H.", "site_and_mechanism": "directly", "bonds_to_form": ["Si69–Cl138", "O58–H139"], "bonds_to_break": ["Cl138–H139", "Si69–O58"]}, "outcome": "One saddle was found on the path. Its path ends with the new Cl under its Si, pointing into the solid, and any barrier to the etchant's getting there wasn't calculated.", "values": [{"quantity": "barrier", "definition": "The energy of the saddle less that of the adsorbed complex. The path itself starts 0.10 eV above the latter, and no barrier between those two was calculated.", "eV": {"r²SCAN+rVV10": 1.98, "CCSD(T) on a cluster": 2.25, "HSE06-D3(BJ)": 2.06, "rev-vdW-DF2": 1.92, "RPBE": 2.04, "ωB97M-V on a cluster": 2.09}, "agreement": "The slab's 3 methods with dispersion span 0.14 eV, or 7% of r²SCAN+rVV10's value.", "zero_point_term_to_add_eV": {"r²SCAN+rVV10": 0.05}}, {"quantity": "saddle's energy from the gas", "definition": "The energy of the saddle less that of the reactants apart. It's negative where the saddle lies below the gas's level.", "eV": {"r²SCAN+rVV10": 1.67, "CCSD(T) on a cluster": 1.94, "HSE06-D3(BJ)": 1.73, "rev-vdW-DF2": 1.62, "RPBE": 2.35, "ωB97M-V on a cluster": 1.78}, "agreement": "The slab's 3 methods with dispersion agree on the sign, and span 0.11 eV, or 7% of r²SCAN+rVV10's value. RPBE, without dispersion, has the same sign as r²SCAN+rVV10.", "zero_point_term_to_add_eV": {"r²SCAN+rVV10": 0.11}}, {"quantity": "reverse barrier", "definition": "The energy of the saddle less that of the path's end.", "eV": {"r²SCAN+rVV10": 0.23, "CCSD(T) on a cluster": 0.3, "HSE06-D3(BJ)": 0.22, "rev-vdW-DF2": 0.25, "RPBE": 0.23, "ωB97M-V on a cluster": 0.28}, "agreement": "The slab's 3 methods with dispersion span 0.03 eV, or 13% of r²SCAN+rVV10's value.", "zero_point_term_to_add_eV": {"r²SCAN+rVV10": -0.04}}, {"quantity": "largest rise", "definition": "Each method's own largest rise from one state to a later one, between the reactants and the products, among the states that it calculated. In r²SCAN+rVV10 it's from the adsorbed complex to the saddle.", "eV": {"r²SCAN+rVV10": 1.98, "CCSD(T) on a cluster": 2.25, "HSE06-D3(BJ)": 2.06, "rev-vdW-DF2": 1.92, "RPBE": 2.35, "ωB97M-V on a cluster": 2.09}, "agreement": "The slab's 3 methods with dispersion span 0.14 eV, or 7% of r²SCAN+rVV10's value.", "zero_point_term_to_add_eV": {"r²SCAN+rVV10": 0.05}}, {"quantity": "adsorption energy", "definition": "The energy of the adsorbed complex less that of the reactants apart. It's negative where the gas binds, before it reacts. Only places near the reacting sites were searched.", "eV": {"r²SCAN+rVV10": -0.32, "CCSD(T) on a cluster": -0.31, "HSE06-D3(BJ)": -0.32, "rev-vdW-DF2": -0.3, "RPBE": 0.31, "ωB97M-V on a cluster": -0.31}, "agreement": "The slab's 3 methods with dispersion agree on the sign, and span 0.02 eV, or 6% of r²SCAN+rVV10's value. RPBE, without dispersion, has the opposite sign to r²SCAN+rVV10.", "zero_point_term_to_add_eV": {"r²SCAN+rVV10": 0.06}}, {"quantity": "reaction energy", "definition": "The energy of the path's end less that of the reactants apart. It's negative where the step releases energy. The product is the minimum in which this path ends, and may not be the lowest.", "eV": {"CCSD(T) on a cluster": 1.64, "HSE06-D3(BJ)": 1.51, "rev-vdW-DF2": 1.37, "RPBE": 2.12, "ωB97M-V on a cluster": 1.5}, "zero_point_term_to_add_eV": {"r²SCAN+rVV10": 0.15}}, {"quantity": "reaction energy to the lowest product found", "definition": "The same equation's energy, to the lowest product found, which was built from another form of it by exchanging the places of unlike groups on one or two atoms, and relaxed by DFT. No path to that product was calculated. This case's series take this value. Its route or site: directly. In it O58 is bonded to H139 and Si43; Si69 is bonded to O76, O90, O77 and Cl138; Cl138 is bonded to Si69; H139 is bonded to O58.", "eV": {"r²SCAN+rVV10": -0.39, "HSE06-D3(BJ)": -0.38, "rev-vdW-DF2": -0.39, "RPBE": -0.13}, "agreement": "The slab's 3 methods with dispersion agree on the sign, and span 0.01 eV, or 3% of r²SCAN+rVV10's value. RPBE, without dispersion, has the same sign as r²SCAN+rVV10."}], "rate_constants": {"about": "log₁₀ of rates in s⁻¹ over one saddle at one site, by harmonic transition-state theory. Each takes its method's energies, and r²SCAN+rVV10's quantum vibrations of the atoms that the zero-point terms cover, with those under 50 cm⁻¹ raised to that. The spread is that of the methods with dispersion. It isn't the whole error, since tunnelling, other paths, anharmonic motion and the other atoms' entropy are left out. None is given where a barrier is too low for the theory, or from a molecule that the method binds by under 3kT. They haven't been checked against measurements, and aren't rates of growth or etching.", "tables": [{"of": "From the gas over the saddle. It's for a free site and an ideal gas at 1 Torr, and holds while adsorbed molecules mostly desorb again. None is given where they would mostly fill the site.", "rates": [{"celsius": 25, "log10_per_second": {"r²SCAN+rVV10": -27.6, "CCSD(T) on a cluster": -32.2, "HSE06-D3(BJ)": -28.7, "rev-vdW-DF2": -26.8, "RPBE": -39.1, "ωB97M-V on a cluster": -29.5}, "spread_in_decades": 5.4}, {"celsius": 250, "log10_per_second": {"r²SCAN+rVV10": -14.8, "CCSD(T) on a cluster": -17.5, "HSE06-D3(BJ)": -15.5, "rev-vdW-DF2": -14.4, "RPBE": -21.4, "ωB97M-V on a cluster": -15.9}, "spread_in_decades": 3.1}, {"celsius": 600, "log10_per_second": {"r²SCAN+rVV10": -8.0, "CCSD(T) on a cluster": -9.6, "HSE06-D3(BJ)": -8.4, "rev-vdW-DF2": -7.7, "RPBE": -11.9, "ωB97M-V on a cluster": -8.6}, "spread_in_decades": 1.9}]}, {"of": "From the adsorbed complex over the saddle. The molecule can desorb instead, so this doesn't rank gases by how readily they react.", "rates": [{"celsius": 25, "log10_per_second": {"r²SCAN+rVV10": -22.4, "CCSD(T) on a cluster": -26.9, "HSE06-D3(BJ)": -23.6, "rev-vdW-DF2": -21.2, "RPBE": null, "ωB97M-V on a cluster": -24.2}, "spread_in_decades": 5.7}, {"celsius": 250, "log10_per_second": {"r²SCAN+rVV10": -7.6, "CCSD(T) on a cluster": -10.2, "HSE06-D3(BJ)": -8.3, "rev-vdW-DF2": -7.0, "RPBE": null, "ωB97M-V on a cluster": -8.7}, "spread_in_decades": 3.2}, {"celsius": 600, "log10_per_second": {"r²SCAN+rVV10": 0.2, "CCSD(T) on a cluster": -1.4, "HSE06-D3(BJ)": -0.3, "rev-vdW-DF2": 0.5, "RPBE": null, "ωB97M-V on a cluster": -0.5}, "spread_in_decades": 1.9}]}, {"of": "Backwards from the path's end over the saddle.", "rates": [{"celsius": 25, "log10_per_second": {"r²SCAN+rVV10": 9.4, "CCSD(T) on a cluster": 8.1, "HSE06-D3(BJ)": 9.5, "rev-vdW-DF2": 9.0, "RPBE": 9.4, "ωB97M-V on a cluster": 8.5}, "spread_in_decades": 1.4}, {"celsius": 250, "log10_per_second": {"r²SCAN+rVV10": 10.8, "CCSD(T) on a cluster": 10.1, "HSE06-D3(BJ)": 10.9, "rev-vdW-DF2": 10.6, "RPBE": 10.8, "ωB97M-V on a cluster": 10.3}, "spread_in_decades": 0.8}, {"celsius": 600, "log10_per_second": {"r²SCAN+rVV10": 11.6, "CCSD(T) on a cluster": 11.2, "HSE06-D3(BJ)": 11.6, "rev-vdW-DF2": 11.5, "RPBE": 11.6, "ωB97M-V on a cluster": 11.3}, "spread_in_decades": 0.4}]}]}, "notes": ["The search met a form of the surface 0.07 eV below the one that it began from, and energies count from the lower. A state that doesn't share that form may be too high by about as much."], "states": {"about": "All of these are r²SCAN+rVV10's, unless a key names another method. An atom's number is its place in the cell, and a bonded neighbour is any atom within about 1.3 times the sum of the covalent radii, which at a saddle can be a mere contact. Energies count from the surface before the step, with any arriving gas far away. An imaginary wavenumber is from DFT's curvature along a direction that the optimiser's model gave, so its size is roughly a lower limit. Stiff vibrations are the harmonic ones above 1300 cm⁻¹, of the atoms around the reacting bonds alone. A slab's gap and edges are those of the whole thin slab at its k-points, surface states and underside included, so they aren't the material's own. Where a molecule has no bound empty level, its LUMO is a state of its box. The dipole is the whole cell's, and is positive where its positive end is on top. Bader's charges are from VASP's smooth valence density, in basins that critic2 found, and in tests lay up to 0.23 e from those of our DFT code (about 6% of Si's, and 10% of H's). ", "in_order": [{"state": "the surface before the step", "is": "a minimum", "lengths_Å": {"Si69–O58": 1.65}, "stiff_vibrations_per_cm": [3731], "bonded_neighbours_Å": {"O58": "Si43 1.62, Si69 1.65", "Si69": "O76 1.61, O77 1.61, O90 1.62, O58 1.65"}, "bader_charges_e": {"O58": -1.63, "Si69": 3.23}, "gap_eV": {"r²SCAN+rVV10": 5.69, "HSE06-D3(BJ)": 6.57}, "band_edges_from_the_vacuum_eV": {"r²SCAN+rVV10": {"highest_filled": -6.97, "lowest_empty": -1.28}, "HSE06-D3(BJ)": {"highest_filled": -7.62, "lowest_empty": -1.05}}, "dipole_e_Å": 0.01, "angles_deg": {"Si69–O58–Si43": 126}}, {"state": "the arriving gas", "is": "a molecule of HCl", "lengths_Å": {"Cl138–H139": 1.28}, "stiff_vibrations_per_cm": [2979], "bonded_neighbours_Å": {"Cl138": "H139 1.28", "H139": "Cl138 1.28"}, "bader_charges_e": {"Cl138": -0.3, "H139": 0.3}, "homo_lumo_gap_eV": {"r²SCAN+rVV10": 7.79, "HSE06-D3(BJ)": 8.3}}, {"state": "the adsorbed complex", "is": "a minimum off the path, the lowest that was found with the gas whole, which may lie at another site", "energy_eV": -0.32, "lengths_Å": {"Cl138–H139": 1.31, "H139–O63": 1.76, "Cl138–H95": 2.3}, "stiff_vibrations_per_cm": [2551, 3729], "bonded_neighbours_Å": {"O63": "Si48 1.63, Si74 1.66", "H95": "O94 0.97", "Cl138": "H139 1.31", "H139": "Cl138 1.31"}, "bader_charges_e": {"O63": -1.61, "H95": 0.69, "Cl138": -0.39, "H139": 0.39, "sum over the atoms from the gas": 0.0}, "gap_eV": {"r²SCAN+rVV10": 5.6, "HSE06-D3(BJ)": 6.49}, "dipole_e_Å": -0.09}, {"state": "the path's start", "is": "a minimum", "energy_eV": -0.22, "lengths_Å": {"Si69–Cl138": 4.4, "O58–H139": 3.73, "Cl138–H139": 1.29, "Si69–O58": 1.65}}, {"state": "the saddle", "is": "a saddle", "energy_eV": 1.67, "lengths_Å": {"Si69–Cl138": 2.45, "O58–H139": 1.01, "Cl138–H139": 1.93, "Si69–O58": 1.91}, "angles_deg": {"H139–Cl138–Si69": 61, "O58–Si69–Cl138": 74, "Cl138–H139–O58": 125, "Si69–O58–H139": 98}, "stiff_vibrations_per_cm": [2954, 3770], "bonded_neighbours_Å": {"O58": "H139 1.01, Si43 1.69, Si69 1.91", "Si69": "O76 1.61, O77 1.63, O90 1.65, O58 1.91, Cl138 2.45", "Cl138": "Si69 2.45", "H139": "O58 1.01"}, "bader_charges_e": {"O58": -1.54, "Si69": 3.16, "Cl138": -0.71, "H139": 0.67, "sum over the atoms from the gas": -0.04}, "gap_eV": {"r²SCAN+rVV10": 5.55, "HSE06-D3(BJ)": 6.44}, "dipole_e_Å": -0.02}, {"state": "the path's end", "is": "a minimum", "lengths_Å": {"Si69–Cl138": 2.06, "O58–H139": 0.96, "Cl138–H139": 3.09, "Si69–O58": 2.63}, "stiff_vibrations_per_cm": [3591, 3750], "bonded_neighbours_Å": {"O58": "H139 0.96, Si43 1.64", "Si69": "O76 1.61, O77 1.63, O90 1.66, Cl138 2.06", "Cl138": "Si69 2.06", "H139": "O58 0.96"}, "bader_charges_e": {"O58": -1.47, "Si69": 3.14, "Cl138": -0.74, "H139": 0.67, "sum over the atoms from the gas": -0.08}, "gap_eV": {"r²SCAN+rVV10": 5.72, "HSE06-D3(BJ)": 6.59}, "dipole_e_Å": 0.1, "other_bonds_since_the_reactants": "Si43–O90 formed"}]}, "structures": {"about": "Positions in Å of the reacting groups and the atoms that hold them, with the vacuum along +z. The minima and saddles are r²SCAN+rVV10's. The slab is periodic in its plane, so two bonded atoms may be printed a cell apart.", "the path's start": "Si43 7.09 11.51 11.70; O58 5.82 11.39 12.71; Si69 5.87 11.39 14.36; O76 4.50 10.77 14.94; O77 5.94 12.92 14.88; O90 7.08 10.46 14.91; Cl138 3.70 15.20 14.61; H139 4.39 14.12 14.79", "the saddle": "Si43 7.13 11.49 11.69; O58 5.66 11.42 12.52; Si69 5.63 11.82 14.39; O76 4.34 11.02 14.93; O77 6.16 13.04 15.32; O90 6.86 10.73 14.55; Cl138 4.39 13.61 13.27; H139 5.01 12.12 12.21", "the path's end": "Si43 6.94 11.50 11.74; O58 5.33 11.61 12.04; Si69 5.37 12.30 14.58; O76 4.32 11.17 15.04; O77 6.16 13.21 15.68; O90 6.63 11.41 13.96; Cl138 4.32 13.79 13.63; H139 4.85 11.89 11.25"}, "run_times": ["search for the lowest product with the learned potential PET-MAD and D3(BJ) (139 atoms): 821 s on 16 vCPUs (AMD EPYC).", "search for the step's paths with the learned potential PET-MAD and D3(BJ) (139 atoms): 5,066 s on 16 vCPUs (AMD EPYC).", "starts for a second search with the learned potential PET-MAD and D3(BJ) (139 atoms): 399 s on 8 vCPUs (AMD EPYC).", "searches for saddles and their ends with a learned potential, and not DFT (139 atoms): 151 s on one shared H100.", "single points on a second search's paths with the learned potential PET-MAD and D3(BJ) (139 atoms): 178 s on 4 vCPUs (Intel Xeon).", "first guesses at the step's saddles with the learned potential PET-MAD and D3(BJ) (139 atoms): 518 s on 16 vCPUs (Intel Xeon).", "relaxations with a learned potential, and not DFT (139 atoms): 57 s on one shared H100.", "checks of the proposed structures with the learned potential PET-MAD and D3(BJ) (139 atoms): 27 s on 8 vCPUs (Intel Xeon).", "single points of a molecule or a capped cluster in HSE06-D3(BJ), ωB97M-V, r²SCAN+rVV10, in a triple-zeta basis, in PySCF, 5 runs (2 to 17 atoms): 6 to 173 s each on 8 vCPUs (AMD EPYC).", "CCSD(T) of a molecule or a capped cluster in a triple-zeta basis, with MP2 in a quadruple-zeta one, in PySCF, 4 runs (15 to 17 atoms): 324 to 1,179 s each on 16 vCPUs (AMD EPYC, Intel Xeon).", "CCSD(T) of a molecule or a capped cluster in a triple-zeta basis, with MP2 in a quadruple-zeta one, in PySCF (2 atoms): 8 s on 8 vCPUs (AMD EPYC)."]}